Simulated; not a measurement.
{"formula": "SrSeO4", "space_group": "P2_1/c", "property": "point defect", "of": {"defect": "interstitial Sr"}, "method": {"name": "HSE06 supercell at one k-point, with the atoms held where r²SCAN left them after a search in PBEsol, and corrected for its size", "program": "VASP 6.6.1, with our DFT code for the band gap and the permittivities, and pydefect 0.10.1 for the correction"}, "notes": ["Charges from +2 to −2 were calculated, in a supercell of 72 atoms whose images lie 10.1 Å apart. There, at one mean-value k-point, away from Γ, VASP relaxed eleven defect structures with PBEsol, and then, with r²SCAN, the best at each charge that the defect held. A relaxation stops, often at its first step in the second functional, once it is predicted to gain under 4 meV more in the first or 8 meV in the second, and that gain is counted. One that runs out of steps may have up to 50 meV left. The size correction (after Kumagai and Oba) uses a static permittivity of 7.4 to 9.6 by axis.", "A charge more negative than 0 would be unusual for this defect, and isn't counted.", "Only its likeliest places were calculated, so a lower one may have been missed. Only the nearest neighbours are listed, so longer bonds may be left out.", "The remaining notes are on the crystal's structure and ground state.", "The gap in r²SCAN is typically 20 to 30% too narrow, by our tests."], "caution": "Some of these results are doubtful; see the notes after them.", "structure": {"cell": {"a": 6.871, "b": 7.355, "c": 8.665, "beta": 127.03}, "sites": [["Sr", "4e", 0.1787, 0.1567, 0.2795], ["Se", "4e", 0.3085, 0.665, 0.1935], ["O", "4e", 0.1165, 0.6621, 0.6148], ["O", "4e", 0.1913, 0.5047, 0.2469], ["O", "4e", 0.3287, 0.6099, 0.0194], ["O", "4e", 0.4108, 0.2152, 0.1241]], "relaxed_in": "r²SCAN", "starting_structure": "a measured one from the Crystallography Open Database"}, "values": {"host_band_gap_eV": 5.96, "stable_charges": [2, 0], "further_charges_may_be_stable": true, "transition_levels": [{"charges": "+2/0", "above_valence_band_eV": 3.47, "below_conduction_band_eV": 2.5}]}, "ground_state": {"method": "r²SCAN", "program": "our DFT code", "energy_above_hull_meV_per_atom": 0, "magnetic_order": "none"}, "notes_on_the_results": {"notes": ["VASP then ran HSE06 on five of the defect's structures and on the perfect cell, with the atoms held. Those are the states that were stable in r²SCAN or might become so, and the hybrid hasn't tested any other charge. The valence-band top is the perfect cell's highest level, moved by r²SCAN's step from its k-point to the true top, and the gap of 6.0 eV is HSE06's by our DFT code.", "The study in r²SCAN has these doubts. At a charge of −1, but for the move of the conduction-band bottom to HSE06's, electrons are bound hardly more deeply than in the perfect crystal, if at all, and may lie on the host. So that charge isn't counted. Whether a charge more negative than 0 is stable isn't known, since that turns on an energy that this method can't give. The hybrid ran only on its structures, so a level beside a charge of −1 isn't settled here either.", "As the Fermi level rises through the gap, the defect's charge seems to go from +2 to 0, then −1, then −2. (+2/0) lies 3.47 eV above the valence-band top and 2.50 eV below the conduction-band bottom. It takes more than one electron at once (negative U), and there the charge +1 lies 0.42 eV higher. (0/−1) isn't settled, and came out 4.64 eV above the valence-band top and 1.33 eV below the conduction-band bottom. (−1/−2) isn't settled, and came out 5.02 eV above the valence-band top and 0.94 eV below the conduction-band bottom.", "Counting from the valence-band top, the study from r²SCAN's energies, in the same gap, has (+2/0) at 3.33 eV; (0/−1) at 4.39 eV; (−1/−2) at 5.01 eV. Not all of that study's levels are settled.", "At a charge of +2, it has 7 O at 2.37 to 2.78 Å. At a charge of 0, it has 7 O at 2.36 to 2.61 Å and 1 Se at 2.87 Å, and one O atom has moved 1.0 Å off its site. At a charge of −1, with one unpaired electron and 92% of the atoms' spin on two O and one Se, it has 8 O at 2.42 to 2.63 Å and 1 Se at 2.90 Å, and one O atom has moved 1.0 Å off its site. At a charge of −2, it has 7 O at 2.26 to 2.72 Å, and 3 O atoms have moved 0.8 to 1.0 Å off their sites.", "At a charge of −1, HSE06 leaves a force of 0.9 eV/Å, net of any in the perfect cell, on an atom, so that state might gain up to some tenths of an eV by relaxing.", "At a charge of −1 or −2 the defect has more electrons than its kind usually holds. The extra electrons may be trapped on the host's atoms beside it, and no run shows whether they would be lower if trapped far away.", "HSE06 often makes so wide a gap too narrow, by a few tenths of an eV or, in the widest, by over 2 eV, so levels may lie further from one edge or both than is given, and one just inside the true gap may be missed."], "on_the_method": {"known_error": "This sort of defect wasn't checked systematically, but donors' levels deeper than 0.1 eV were 0.3 eV from measured ones on average, and anion vacancies' 0.5 eV."}}, "run_times": {"this_property": ["Our DFT code, r²SCAN single point (24 atoms, 36 k-points): 11 s on 4 vCPUs (AMD EPYC).", "Our DFT code, HSE06 single point with band energies (24 atoms, 20 k-points, bands at 1 k-point): 1.7 min on 16 vCPUs (Intel Xeon).", "Our DFT code, r²SCAN single point with band energies (24 atoms, 60 k-points, bands at 4 k-points): 24 s on 4 vCPUs (Intel Xeon Platinum 8488C).", "Our DFT code, r²SCAN DFPT Γ-point phonons, permittivity and Born charges with their ground state (24 atoms, 36 k-points, further k-points of its own for the field's response): 53 s on 16 vCPUs (AMD EPYC).", "pydefect, finite-size charge corrections, 17 runs: 2 to 5 s each on 4 vCPUs, summing to 60 s.", "Its runs, timed or not, include those on the perfect crystal, and the semilocal search for the defect's structures."]}}